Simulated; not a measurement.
{"formula": "VNi5Pt2", "space_group": "Pbam", "property": "magnetic ground state among collinear orders", "method": {"name": "r²SCAN", "program": "dft", "known_error": "On metals of V to Ni other than oxides and halides in our tests, it told rightly whether a magnet has a net moment or is an antiferromagnet in 82 of 96, made strong magnets' net moments 14% too large on average, and gave moments to 13 of 22 that have no magnetic order. Its competing phases and elements may have used any of our builds. Put on one zero, their energies agreed within 0.13 meV per atom in nine of ten, but about one magnetic run in fifty ended in another state."}, "notes": ["The moments are spins alone, and a site's is that within a sphere whose radius is about 0.4 of its atom's shortest bond.", "A label such as Ni1 counts that element's sites, in the structure's order.", "The values with spin–orbit coupling rest on a further run, with no atom moved and the spins started along c. All the others leave it out.", "Moments that are too large can reverse the polarisation's sign, as they do in iron.", "In our tests r²SCAN made most magnetic metals' net moments too large, a few by over half. A weak moment can be several times too large, and even a large one may not be real."], "caution": "Some of these results are doubtful; see the notes after them.", "values": {"magnetic_order": "ferrimagnetic", "kind_of_order_is_decided_in_this_method": true, "net_moment_μB_per_formula_unit": 2.3, "magnetisation_T": 0.28, "site_moments_μB": {"V": -0.67, "Ni1": 0.58, "Ni2": 0.66, "Ni3": 0.54, "Pt": 0.17}, "spin_polarisation_at_fermi_level_percent": -57, "with_spin_orbit": {"sizes_of_spin_moments_μB": {"V": 0.65, "Ni": {"from": 0.52, "to": 0.64}, "Pt": 0.16}, "net_spin_moment_μB_per_formula_unit": 2.2}, "without_it_on_the_same_k_points": {"sizes_of_spin_moments_μB": {"V": 0.69, "Ni": {"from": 0.54, "to": 0.66}, "Pt": 0.16}, "net_spin_moment_μB_per_formula_unit": 2.26}, "list_of_orders": [{"order": "the ground state's order (spins opposed in all of the Ni2–V pairs at 2.53 Å, none of the Ni1–Ni3 pairs at 2.57 Å, all of the Ni1–V pairs at 2.57 Å and none of the Ni3–Ni3 pairs at 3.63 Å)", "energy_meV_per_magnetic_atom": 0}, {"order": "spins opposed in none of the Ni2–V pairs at 2.53 Å and all of the Ni1–V pairs at 2.57 Å (0.2 μB on V and 0.5 μB on only 3/5 of the Ni)", "energy_meV_per_magnetic_atom": 10.5}, {"order": "spins opposed in 1/5 of the Ni3–Ni3 pairs at 3.63 Å (no moment on V and 0.2 to 0.6 μB on only 4/5 of the Ni)", "energy_meV_per_magnetic_atom": 12.3}]}, "structure": {"cell": {"a": 5.144, "b": 10.3, "c": 3.634}, "sites": [["V", "2a", 0, 0, 0], ["Ni", "2c", 0, 0.5, 0], ["Ni", "4g", 0.0027, 0.2453, 0], ["Ni", "4h", 0.2477, 0.6256, 0.5], ["Pt", "4h", 0.2498, 0.3758, 0.5]], "relaxed_in": "r²SCAN", "starting_structure": "a calculated one from the Alexandria database"}, "ground_state": {"method": "r²SCAN", "program": "dft", "energy_above_hull_meV_per_atom": 27}, "notes_on_the_results": {"notes": ["By their coarse meshes of k-points, the list's energies can be several meV off.", "The polarisation is averaged over about 0.1 eV, and is negative since it favours the minority spin.", "Spins are opposed in all of the Ni2–V pairs at 2.53 Å and in none of the Ni2–Ni3 pairs at 2.54 Å.", "This is the lowest state found from 60 collinear starts. The list's distances and energies, per V or Ni atom, are from rougher runs with fewer k-points, on the structure relaxed from parallel spins. Some spins of a parallel start turned over by themselves, so there is no relaxed parallel state to compare with. The list leaves out further states, from +12.4 up."]}}